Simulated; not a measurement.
{"formula": "Mg2AuAlSe4", "space_group": "I-42m", "property": "Bader charges", "method": {"name": "r²SCAN+rVV10, with Bader's analysis of the density", "program": "our DFT code", "known_error": "In our tests on over 100 crystals, our DFT code's and VASP's mean charges of an element differed by 0.01 e in the median, and by about 0.3 e at most, in perchlorates, where our DFT code's match a calculation with all the electrons."}, "notes": ["A Bader charge is not an oxidation state: in a salt it's usually smaller, and in an alloy it also counts how the atoms share the space.", "Our own script averages the atoms' charges, and gives any maximum of the density on a bond between two like atoms of a non-metal or metalloid to those atoms.", "The values leave out spin–orbit coupling.", "The remaining notes are on the crystal's structure and ground state.", "The gap in r²SCAN+rVV10 is typically 20 to 30% too narrow, by our tests."], "values": {"mean_charges_e": {"Mg": 1.65, "Au": 0.02, "Al": 2.24, "Se": -1.39}, "mean_basin_volumes_Å3": {"Mg": 6.7, "Au": 27.9, "Al": 6.2, "Se": 37.9}}, "structure": {"cell": {"a": 5.92, "c": 11.374}, "sites": [["Mg", "4d", 0, 0.5, 0.25], ["Au", "2a", 0, 0, 0], ["Al", "2b", 0, 0, 0.5], ["Se", "8i", 0.2324, 0.2324, 0.3783]], "relaxed_in": "r²SCAN+rVV10", "starting_structure": "a calculated one from the Alexandria database"}, "ground_state": {"method": "r²SCAN+rVV10", "program": "our DFT code", "energy_above_hull_meV_per_atom": 74, "magnetic_order": "none"}, "run_times": {"this_property": ["Our DFT code, r²SCAN+rVV10 single point with Bader charges (8 atoms, 200 k-points): 21 s on 4 vCPUs (AMD EPYC)."]}}